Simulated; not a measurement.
{"film": "amorphous In–Ga–Zn oxide (In:Ga:Zn = 1:3:6)", "defect": "an oxygen vacancy", "series": "Oxygen vacancies in amorphous In–Ga–Zn oxide (In:Ga:Zn = 1:3:6), from site to site", "method": "Plane-wave PAW DFT in our DFT code, at the one k-point (¼, ¼, ¼) and at the film's own fixed lattice. r²SCAN found the structures, with the middle of a smooth cutoff at 330 eV in the searches and then at 540 eV. HSE06, DD-PBE0 and HISS are single points at those structures, at 510 eV. DD-PBE0 has 1/ε∞ = 0.288 of exact exchange, by the film's calculated ε∞, and HISS is a double range-separated hybrid. An even number of electrons was relaxed without spin, and then tested for a lower magnetic state in r²SCAN, but in the hybrids only at saddles with a narrow gap. \"HSE06, relaxed\" is no single point, but has each structure converged again in HSE06. At each charge DFT relaxed starting structures about the site, and for a full shell that stayed there a learned potential proposed more. The lowest form at the site was taken, which needn't be the lowest in the cell. Where hops were searched, it then settled, step by step, into any lower minimum that it reaches with its electrons kept, either over less than 0.2 eV or, if that minimum is no hop away, by a way no higher than its lowest hop. Values are for the settled form unless they say otherwise. A vacancy lies at that O site of the perfect film which is left over when all O are matched to those by the least movement, so it can move while trapped electrons stay on some of the same metals. An ionised one often settles at another site, and its main level then includes that move. Annealing, which wasn't done, would let an ionised one find lower sites and the glass close up further about it, and so raise its levels. A formation energy has the Fermi level at the conduction edge, counts O from ½O₂ and H from ½H₂ at rest, and has Kumagai and Oba's correction for a charge's images. A level (q/q′) is the Fermi level at which those charges tie. Levels are counted from the same method's conduction edge in the perfect cell, with its atoms at rest, so a negative one is in the gap and a positive one in the band. That edge is at Γ, from a 2×2×2 mesh. Electrons that spread over more than a quarter of the atoms are the band's, and give no value. Atoms' shares and charges, lengths and harmonic wavenumbers are r²SCAN's. A free energy adds the ideal gas and three modes for each atom that comes or goes, and no other change in the film's vibrations or edges. To see whether the glass itself had relaxed, each full shell's form was undone, with any missing O put back in the best of up to 25 holes. A form one hop away wasn't, and may include such a gain. It's the end of one of the lowest few hops, and others may end lower. In, Ga and Zn count as bonded to O within 2.65, 2.35 and 2.5 Å, and to H within 2.45, 2.2 and 2.25. A bond to O is broken or made if it passes that by 0.15 Å on both sides. Coordinates are in Å from the O, the vacant site, the H or the middle of two H.", "film's_making": "The film is modelled by 8 cubic, periodic and stoichiometric cells of 154 atoms, with no surface and no hydrogen of their own. A learned potential cooled each from a melt, at 10 K/ps from 1,900 to 700 K, at no pressure. r²SCAN relaxed the cells to zero pressure, though a cube keeps a shear stress of about 1 GPa, and aged them: it put a vacancy (neutral, and +2) or a proton at each O, or a hydride beside each metal atom, relaxed, undid that and relaxed again, and kept any form that was over 0.04 eV lower with no O–O or metal–metal bond. A wider search can still find lower ones. A sputtered or ALD film isn't made so, and its structure may differ.", "known_errors": "At 34 sites r²SCAN's search was repeated with twice the effort and another seed. Of their 60 forms, 49 kept their energy within 0.05 eV. Seven came out lower, by up to 0.4 eV (about 30% of r²SCAN's gap), and four higher, by up to 0.75. Forms in five compositions were relaxed again in cells eight times as large, in r²SCAN at the lower cutoff and with no new search. Some bare vacancies then gave their electrons to the band, and fell by 0.4 to 1.5 eV (30% of r²SCAN's gap or more), so the small cell can hold forms that a film wouldn't. They were all three neutral ones whose filled level lay within 0.3 eV of the conduction edge, three of 13 from there to 0.7, and seven of nine at +1 within 0.6, but none of 13 deeper forms. With electrons kept at the defect, 39 levels moved by 0.05 eV (root mean square; 4% of that gap), and 81 formation energies by 0.06, but 20 others, in which more than five atoms move over 0.5 Å, by 0.18 (15%). At the same structures, 16 r²SCAN levels differed in VASP by 0.04 eV, and 40 formation energies by 0.07 (root mean squares; 3 and 5% of the gap). From each method's conduction edge, 29 levels lay on average 0.57 eV higher in r²SCAN than in the RPA with G₀W₀'s edge, and 0.40 higher in HSE06 (19 and 14% of G₀W₀'s gap). DD-PBE0's and HISS's differed from the RPA's by 2 and 5% of it (root mean squares), though their gaps are 17% wider. Where the ionised vacancy barely stays at its site, how far it settles depends on the search. ", "lab_check": "We found no measured thermodynamic level or formation energy of this defect in an amorphous film, so those and their trends with composition are unchecked. In crystalline ZnO, each method makes the vacancy deep, with no stable +1 charge, as is observed. Its filled level's depth there was 32% (1.0 eV) less than its absorption peak's energy in HSE06, which misses our bar of 0.8 eV, and 9 to 11% less in DD-PBE0 and HISS. With no bar set, 53 neutral vacancies' filled levels in amorphous InGaZnO₄ were compared with the mean optical depths of states in two sorts of transistor, which were put down to vacancies only by comparison with DFT. On average HSE06's were 17 and 31% too shallow, DD-PBE0's 36 and 13% too deep, and HISS's within 15%. HSE06's gap of amorphous InGaZnO₄ is 21% under measured ones, and DD-PBE0's and HISS's are 8 to 9% over.", "cell": {"atoms": "In7 Ga21 Zn42 O84", "side_Å": 12.48, "film's_density_g/cm³": 5.44}, "site": "cell 8, site 103 (Ga2Zn), an O that was chosen at random, apart from its cell's others", "that_O_in_the_perfect_film": {"its_metals_(and_how_many_O_each_has)": "Ga at 1.82 Å (4 O), Ga at 1.83 Å (4 O), Zn at 1.98 Å (4 O)", "Bader_charge_e": -1.33, "electron's_potential_energy_over_the_mean_at_O_eV": -0.22, "atoms_within_3.5_Å_xyz": "O 0.00 0.00 0.00; Ga -0.63 0.08 -1.71; Ga -0.47 -1.51 0.93; Zn 1.24 1.07 1.11; O 0.84 0.68 -2.63; O -0.11 2.06 1.99; O 1.09 -2.32 1.38; O -1.23 -1.06 2.53; O -1.19 -1.55 -2.35; O -2.24 1.07 -1.85; O 1.95 2.43 -0.23; O -1.62 -2.69 0.19; Zn -1.93 2.13 1.30; Ga 2.17 1.72 -1.94; O 2.50 0.31 2.31"}, "cell's_gap_eV": {"r²SCAN": 1.4, "HSE06": 2.58, "DD-PBE0": 3.66, "HISS": 3.5, "HSE06, relaxed": 2.62}, "calculated_static_permittivity_in_the_correction": 11.7, "charges": [{"charge": "+2", "starting_structures": "27, of which 4 went to another place or bonding", "film's_change": {"furthest_move": "O by 1.50 Å", "move_over_0.5_Å": "11 O, 4 Zn and 2 Ga", "bonds_broken": "1 Ga–O and 6 Zn–O", "bonds_made": "3 Ga–O and 10 Zn–O"}, "atoms_within_3.5_Å_xyz": "Ga -0.53 -0.95 1.18; O 0.42 1.14 -1.39; O -1.25 -1.41 -0.49; Ga -0.74 -0.22 -1.84; O -0.31 0.93 1.74; Zn 1.50 1.41 1.24; O 1.06 -1.87 1.26; O -2.28 0.92 -1.88; Ga 2.08 1.80 -1.75; Zn -1.14 2.57 -1.71; Zn -2.17 2.27 1.12; O -1.28 -1.68 2.62; O 2.09 2.65 -0.08; O -0.23 -1.07 -3.32", "formation_energy_eV": {"r²SCAN": 4.56, "HSE06": 5.03, "DD-PBE0": 6.04, "HISS": 6.31, "HSE06, relaxed": 5.05}, "of_which_the_images'_correction_in_r²SCAN_eV": 0.49, "a_lower_form_one_hop_away": {"hop": "the vacancy moves", "barrier_in_r²SCAN_eV": 1.05, "formation_energy_eV": {"r²SCAN": 4.28, "HSE06": 4.68, "DD-PBE0": 5.66, "HISS": 5.82, "HSE06, relaxed": 4.71}}}, {"charge": "+1", "starting_structures": "4, of which 1 gave electrons to the conduction band", "trapped_electrons": {"of_the_highest_filled_level": "Ga with 3 O has 11% (and gains 0.43 e), Ga with 3 O has 10% (and gains 0.38 e)", "closest_of_those_metals": "Ga–Ga at 2.78 Å, against 3.08 in the perfect film"}, "film's_change": {"furthest_move": "Zn by 0.60 Å", "move_over_0.5_Å": "1 Zn and 1 O"}, "trapped_electrons'_Kohn–Sham_level_eV": {"r²SCAN": -1.63, "HSE06": -2.55, "DD-PBE0": -3.58, "HISS": -3.33, "HSE06, relaxed": -2.39}, "formation_energy_eV": {"r²SCAN": 4.95, "HSE06": 5.2, "DD-PBE0": 5.75, "HISS": 6.02, "HSE06, relaxed": 5.2}, "of_which_the_images'_correction_in_r²SCAN_eV": 0.12}, {"charge": "0", "starting_structures": "31, of which 3 gave electrons to the conduction band", "trapped_electrons": {"of_the_highest_filled_level": "Ga with 3 O has 13% (and gains 0.69 e), Ga with 3 O has 11% (and gains 0.55 e)", "closest_of_those_metals": "Ga–Ga at 2.43 Å, against 3.08 in the perfect film"}, "film's_change": {"furthest_move": "O by 0.66 Å", "move_over_0.5_Å": "2 O", "bonds_broken": "1 Zn–O", "bonds_made": "1 Ga–O and 1 Zn–O"}, "atoms_within_3.5_Å_xyz": "Ga -0.55 -0.15 -1.36; Ga -0.52 -1.32 0.77; Zn 1.42 1.36 1.37; O -0.31 1.76 1.87; O 0.82 0.63 -2.41; O 1.02 -2.10 1.41; O -2.16 0.94 -1.72; O -1.34 -1.01 2.40; O -1.20 -1.53 -2.42; O -1.54 -2.73 0.14; O 2.00 2.46 -0.17; Ga 2.18 1.71 -1.88; Zn -2.16 2.35 1.33", "trapped_electrons'_Kohn–Sham_level_eV": {"r²SCAN": -1.42, "HSE06": -2.26, "DD-PBE0": -3.26, "HISS": -2.94, "HSE06, relaxed": -2.27}, "formation_energy_eV": {"r²SCAN": 3.76, "HSE06": 3.63, "DD-PBE0": 3.71, "HISS": 4.04, "HSE06, relaxed": 3.63}}], "level_(+2/0)_from_the_conduction_edge_eV": {"r²SCAN": -0.4, "HSE06": -0.7, "DD-PBE0": -1.16, "HISS": -1.14, "HSE06, relaxed": -0.71}, "that_level_with_the_lower_forms_one_hop_away_eV": {"r²SCAN": -0.26, "HSE06": -0.52, "DD-PBE0": -0.98, "HISS": -0.89, "HSE06, relaxed": -0.54}, "stable_charge_at_the_conduction_edge,_before_any_hop": {"r²SCAN": "0", "HSE06": "0", "DD-PBE0": "0", "HISS": "0", "HSE06, relaxed": "0"}, "those_methods_agree_on_it": true, "levels_with_every_charge_at_the_chosen_site_eV": {"(+2/+1)": {"r²SCAN": 0.38, "HSE06": 0.17, "DD-PBE0": -0.29, "HISS": -0.29, "HSE06, relaxed": 0.15}, "(+1/0)": {"r²SCAN": -1.19, "HSE06": -1.57, "DD-PBE0": -2.04, "HISS": -1.98, "HSE06, relaxed": -1.58}}, "correlation_energy_U_there,_the_second_electron's_level_less_the_first's_eV": {"r²SCAN": -1.57, "HSE06": -1.74, "DD-PBE0": -1.75, "HISS": -1.69, "HSE06, relaxed": -1.73}, "notes": ["At charge +2, the film doesn't go back once the defect is undone, but in r²SCAN stays 0.96 eV over where it began.", "At charge +1, the program warns of unconfirmed_state in HSE06, DD-PBE0, HISS and relaxed HSE06."], "note_on_the_runs": "A run of rough relaxations has up to four, with the time of all and the steps of the longest.", "run_times": ["rough r²SCAN relaxations of a search, in our DFT code, 25 runs (153 to 154 atoms): 55 to 785 s each on 8 vCPUs (AMD EPYC, Intel Xeon).", "relaxations with a learned potential, and not DFT, 2 runs (153 atoms): 6 s each on one shared H100.", "rough r²SCAN relaxations of a search, in our DFT code, 11 runs (153 to 154 atoms): 124 to 1,257 s each on 4 vCPUs (AMD EPYC, Intel Xeon).", "r²SCAN relaxation and single point, in our DFT code, 4 runs (153 to 154 atoms): 141 to 402 s each on 8 vCPUs (AMD EPYC, Intel Xeon).", "single points in HSE06, DD-PBE0, HISS, with the search for lower states, in our DFT code, 2 runs (153 atoms): 38 to 52 s each on one H100.", "HSE06 relaxation and single point, in our DFT code, 2 runs (153 atoms): 27 to 33 s each on one H100.", "single points in HSE06, DD-PBE0, HISS, with the search for lower states, in our DFT code (153 atoms): 4,377 s on 16 vCPUs (AMD EPYC).", "HSE06 relaxation and single point, in our DFT code (153 atoms): 4,111 s on 16 vCPUs (Intel Xeon).", "the molecule O₂ in each method, in our DFT code (2 atoms): 270 s on 8 vCPUs (AMD EPYC).", "r²SCAN force constants by finite differences, in our DFT code (154 atoms): 141 s on 8 vCPUs (AMD EPYC).", "r²SCAN relaxation and single point, in our DFT code (154 atoms): 11 s on one H200.", "single points in HSE06, DD-PBE0, HISS, with the search for lower states, in our DFT code (154 atoms): 34 s on one H200.", "HSE06 relaxation and single point, in our DFT code (154 atoms): 21 s on one H200.", "single points in r²SCAN, HSE06, DD-PBE0, HISS, with the search for lower states, in our DFT code (154 atoms): 93 s on one H200.", "single points in HSE06, with the search for lower states, in our DFT code (154 atoms): 31 s on one H200."]}